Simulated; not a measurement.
{"formula": "LaOCl", "space_group": "P4/nmm", "property": "the gap in a hybrid made for molecules, with unscreened exchange at long range", "method": {"name": "a long-range corrected hybrid, starting from the crystal as relaxed in r²SCAN", "program": "dft", "settings": {"hybrid": "CAM-B3LYP"}, "run_in": "CAM-B3LYP", "as_run": ["The DFT code calculated the crystal as relaxed in r²SCAN, with no atom moved, in CAM-B3LYP, which has 19% exact exchange at short range and 65% at long range, with parameters fitted to molecules."], "in_general": "CAM-B3LYP (Yanai et al., 2004) and LC-ωPBE (Vydrov and Scuseria, 2006) lack a crystal's screening. Spin–orbit coupling and zero-point motion are left out. Allowing for those, in our tests CAM-B3LYP's gaps were 1 to 3 eV too wide in semiconductors and main-group oxides, and LC-ωPBE's 4 to 5, reaching 5 and 7 with partly filled d shells. CAM-B3LYP was within about 1 eV in alkali halides and alkaline-earth fluorides. The DFT code gives the levels and the moments. Our own scripts find the band edges, taking levels between the k-mesh's points from a like hybrid of shorter range."}, "notes": ["The DFT code calculated the crystal as relaxed in r²SCAN, with no atom moved, in CAM-B3LYP, which has 19% exact exchange at short range and 65% at long range, with parameters fitted to molecules."], "values": {"band_gap_by_CAM-B3LYP_in_eV": 8.84}, "structure": {"origin_choice": 2, "cell": {"a": 4.119, "c": 6.947}, "sites": [["La", "2c", 0.25, 0.25, 0.1744], ["O", "2a", 0.75, 0.25, 0], ["Cl", "2c", 0.25, 0.25, 0.6317]], "relaxed_in": "r²SCAN", "starting_structure": "a measured one from the Crystallography Open Database"}, "notes_on_the_results": {"notes": ["Band gap (CAM-B3LYP): 8.84 eV, direct, at Γ. r²SCAN's own gap is 4.56 eV, and direct."]}, "run_times": {"this_calculation": ["CAM-B3LYP single point (6 atoms, 75 k-points): 21 s on 16 vCPUs (AMD EPYC).", "The DFT code, double-range-separated hybrid single point with band energies (6 atoms, 75 k-points, bands at 7 k-points): 61 s on 16 vCPUs (AMD EPYC).", "Together these used 22 vCPU-minutes."]}}